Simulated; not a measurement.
{"material": "amorphous SiO₂/largely crystalline HfO₂ with an oxide layer of 75% B and 25% Tm", "family": "dipole layers between amorphous silica and largely crystalline hafnia", "design": {"dopant": "Tm", "codopant": "B", "share": 75}, "added_cations_1e14_per_cm2": {"B": 5.44, "Tm": 1.81}, "method": "Learned potentials made this structure. NEP89 quenched the two films, and PET-MAD relaxed them, and then, with every mass set to 25 u, melted the middle of the stack at 5000 K, held it at 3200 K for 4.5 ps, cooled it to 1400 K in 9 ps and then to 100 K, and relaxed it. r²SCAN in our DFT code at 500 eV (PAW, Γ point, dipole correction) then relaxed it for up to 12 steps, towards 0.12 eV/Å. Atoms tagged 0 stayed where the potentials put them, and those tagged 2 moved as one body. The undoped stacks' and crystalline oxides' values were calculated beforehand in our DFT code, with the same PAW files. A threshold shift is the vacuum step of a blank, which is the same stack with a layer of HfO₂, less this stack's. The learned potential is poor for open 4f shells, so it melted Lu in place of Tm, and only the DFT relaxation tells the two apart. There Tm is trivalent, with its 4f electrons held in the core, so their levels are left out of the gap.", "check_against_measurements": "This method missed its check: for six elements, differences between mean shifts were 0.32 V off, where 0.25 was allowed and predicting no change gives 0.44. That supports a large change's direction, and not its size. The other quantities are unchecked. No measured shift was compared for B. No measured shift was compared for Tm.", "limits": "There is no silicon channel, gate metal or fixed charge, and the layer was put at the interface by hand. The potentials have no explicit long-range electrostatics. PET-MAD's energies favour large dipoles more than r²SCAN's do, so it probably exaggerates differences between layers. The slab's free faces can set its gap. The melt's height is fixed by an assumed volume for each oxide, which the added thickness mostly repeats.", "note": "This is one small glass. Its step scatters from glass to glass by 0.6 to 1.2 V, depending on the layer, so only the mean of many is a prediction. A state's shares are as our DFT code divides it among the atoms, and another division would give other shares.", "caution": "Some of these results are doubtful; see the notes after them.", "zero_of_the_shifts": "The blank only adds HfO₂ to HfO₂, which should shift nothing, yet its vacuum step lies 0.26 ± 0.05 V from that of the stack with no layer, for an unknown cause. So the zero of these shifts is unsure by about that much, and those from the blank were mostly more negative than the measured ones. This layer's mean shift is negative from the blank and positive from the stack with no layer, so the calculation doesn't show which way it moves a threshold.", "threshold_shift_of_all_cells_V": {"mean": -0.228, "standard_error": 0.086, "cells": 127, "mean_from_the_stack_with_no_layer": 0.036}, "r2SCAN": {"vacuum_step_hafnia_less_silica_eV": -1.923, "slab_gap_eV": 3.921, "highest_filled_state_shares": {"Si": 0.0, "O": 0.94, "Hf": 0.06, "B": 0.0, "Tm": 0.0}, "lowest_empty_state_shares": {"Si": 0.0, "O": 0.4, "Hf": 0.6, "B": 0.0, "Tm": 0.0}, "threshold_shift_V": 0.307, "largest_force_left_eV_per_angstrom": 0.123, "dopants": {"B": {"effective_coordination_number": 2.97, "oxygen_bond_angstrom": 1.373, "share_of_its_oxygens_on_Si": 0.24, "share_of_its_oxygens_on_Hf": 0.65}, "Tm": {"effective_coordination_number": 5.05, "oxygen_bond_angstrom": 2.184, "share_of_its_oxygens_on_Si": 0.27, "share_of_its_oxygens_on_Hf": 0.64}}, "Si_O_Si_bridges": 45, "oxygens_on_one_Si": 6, "O_O_bonds": 0}, "structure_from_the_learned_potentials": {"cell_angstrom": [10.5, 10.5, 29.0], "elements": "Si O Si O O O O O O Si O O O O Si Si O Si O Si O O O O Si O Si Si O O Si O O Si Si Si O O O Si O Si O O O Si Si Si Si O O O O O O O O O O O Si Si O O Si O O Si O O O O Hf O O O O O O O O O O O Hf Hf Hf O Hf O O O O O Hf Hf O O Hf O Hf O O O Hf O O O O Hf Hf O O Hf O O O O Hf Hf O O Hf Hf O O Hf O O Hf O O O Hf Hf O O O Hf O Hf O Hf O B O O B B O Tm B O O Tm O O O B B O O O O", "tags": "11101010110010101110000110000110000010011010110111100110111000100001110011112122211211121222111221212222121122212221211121121112211112211221222211111111111111111111", "positions_angstrom": [[3.97, 9.807, 11.744], [10.477, 0.948, 10.6], [1.523, 8.497, 12.911], [9.895, 1.526, 6.347], [7.279, 2.68, 12.912], [2.95, 8.216, 5.625], [3.04, 9.101, 12.862], [3.954, 6.67, 9.05], [9.678, 3.622, 12.395], [7.973, 1.555, 13.839], [7.539, 0.433, 5.578], [5.524, 9.154, 5.55], [1.444, 7.157, 11.987], [8.316, 4.594, 7.99], [6.699, 8.978, 10.944], [4.426, 3.384, 8.873], [3.175, 3.414, 12.684], [7.248, 4.535, 9.201], [1.998, 2.51, 10.552], [0.412, 2.685, 6.89], [1.203, 8.597, 7.536], [1.874, 0.763, 8.514], [1.94, 2.366, 6.474], [7.305, 6.01, 9.875], [8.054, 6.388, 11.269], [10.326, 4.081, 6.325], [7.068, 9.426, 6.02], [8.041, 10.284, 8.62], [0.317, 2.795, 8.519], [5.882, 8.192, 9.81], [10.41, 0.52, 12.212], [9.375, 7.399, 7.57], [2.1, 6.208, 7.119], [9.219, 7.242, 5.953], [4.06, 9.236, 6.28], [2.875, 1.327, 7.324], [9.399, 0.609, 17.888], [3.12, 4.274, 8.544], [8.546, 5.795, 5.628], [8.126, 3.753, 11.997], [5.587, 9.597, 11.967], [1.636, 7.568, 6.346], [7.678, 7.915, 11.667], [5.764, 4.244, 8.52], [7.73, 3.523, 10.4], [3.366, 2.423, 11.402], [8.265, 1.59, 6.456], [4.387, 8.211, 9.258], [0.557, 6.828, 10.671], [4.536, 2.997, 10.443], [7.587, 10.106, 10.16], [0.289, 7.352, 5.42], [3.415, 0.221, 6.281], [9.656, 6.175, 11.1], [3.54, 9.105, 10.329], [9.588, 9.929, 8.284], [7.602, 5.272, 12.351], [3.712, 0.9, 11.797], [8.889, 0.593, 12.883], [7.849, 1.303, 8.034], [10.303, 8.498, 8.334], [2.657, 5.803, 8.594], [1.454, 5.917, 9.681], [7.112, 9.356, 7.652], [8.732, 4.411, 6.447], [4.313, 8.902, 7.831], [8.168, 8.371, 5.419], [0.987, 1.716, 9.563], [0.388, 9.475, 12.31], [0.121, 8.159, 9.859], [4.19, 2.051, 7.97], [7.878, 3.098, 5.954], [4.275, 9.999, 18.331], [5.979, 0.735, 18.058], [0.899, 5.759, 19.821], [0.71, 8.278, 19.396], [0.726, 4.194, 23.58], [4.154, 3.103, 19.807], [4.228, 4.194, 23.58], [0.727, 9.443, 23.581], [9.479, 1.785, 21.571], [4.238, 0.654, 19.952], [0.51, 3.128, 19.083], [7.728, 9.442, 23.58], [7.686, 9.99, 18.081], [5.806, 7.854, 16.14], [5.816, 7.164, 19.475], [4.229, 9.442, 23.58], [2.491, 7.217, 19.478], [5.978, 9.76, 21.761], [5.976, 1.787, 21.571], [9.479, 9.759, 21.76], [8.3, 8.465, 19.152], [4.724, 4.111, 14.523], [0.881, 4.604, 17.792], [2.477, 8.292, 23.151], [4.224, 7.002, 23.518], [2.854, 8.466, 17.604], [9.479, 3.043, 23.153], [6.29, 6.326, 17.594], [4.228, 5.627, 22.05], [7.73, 4.193, 23.581], [7.73, 7.001, 23.521], [4.229, 1.753, 23.528], [9.575, 6.999, 19.468], [2.477, 4.512, 21.762], [4.12, 8.511, 19.76], [2.6, 0.656, 17.967], [9.479, 4.507, 21.758], [5.978, 3.042, 23.154], [9.479, 8.292, 23.152], [7.753, 0.61, 19.938], [0.728, 7.001, 23.525], [4.229, 0.38, 22.055], [2.472, 7.038, 21.567], [4.23, 5.995, 19.836], [0.729, 1.752, 23.526], [3.948, 7.039, 16.014], [7.482, 4.718, 18.006], [4.249, 3.351, 16.339], [2.48, 1.79, 21.573], [0.929, 1.36, 13.113], [9.44, 1.834, 19.508], [2.478, 3.044, 23.155], [0.71, 0.718, 19.936], [9.396, 7.961, 14.663], [2.489, 2.13, 19.393], [5.979, 4.51, 21.763], [5.979, 7.036, 21.569], [5.867, 2.213, 19.463], [7.612, 5.938, 19.878], [2.515, 3.665, 14.913], [7.8, 3.167, 19.325], [7.729, 0.377, 22.053], [0.727, 5.629, 22.051], [4.771, 1.584, 15.737], [7.102, 7.362, 14.77], [7.728, 1.751, 23.523], [0.729, 0.38, 22.054], [9.48, 5.592, 17.982], [7.73, 5.627, 22.051], [9.481, 7.035, 21.569], [5.978, 8.292, 23.151], [2.479, 9.764, 21.764], [5.618, 0.56, 15.392], [7.851, 8.902, 16.32], [5.706, 3.604, 17.742], [2.964, 7.263, 16.886], [8.172, 8.096, 15.226], [9.142, 2.294, 14.821], [0.623, 3.196, 13.833], [0.1, 8.334, 15.238], [1.238, 8.172, 14.467], [2.61, 3.461, 17.655], [0.806, 9.923, 18.049], [5.899, 8.707, 18.07], [5.233, 9.789, 15.766], [6.845, 0.79, 14.74], [3.527, 3.778, 13.984], [9.194, 3.268, 15.827], [10.48, 3.744, 16.074], [0.181, 8.781, 16.482], [2.168, 6.274, 17.499], [8.1, 3.728, 16.412]]}, "structure_after_r2SCAN": {"cell_angstrom": [10.5, 10.5, 29.0], "elements": "Si O Si O O O O O O Si O O O O Si Si O Si O Si O O O O Si O Si Si O O Si O O Si Si Si O O O Si O Si O O O Si Si Si Si O O O O O O O O O O O Si Si O O Si O O Si O O O O Hf O O O O O O O O O O O Hf Hf Hf O Hf O O O O O Hf Hf O O Hf O Hf O O O Hf O O O O Hf Hf O O Hf O O O O Hf Hf O O Hf Hf O O Hf O O Hf O O O Hf Hf O O O Hf O Hf O Hf O B O O B B O Tm B O O Tm O O O B B O O O O", "tags": "11101010110010101110000110000110000010011010110111100110111000100001110011112122211211121222111221212222121122212221211121121112211112211221222211111111111111111111", "positions_angstrom": [[3.987, 9.781, 11.744], [10.496, 0.852, 10.54], [1.571, 8.438, 12.931], [9.895, 1.526, 6.347], [7.313, 2.598, 12.781], [2.95, 8.216, 5.625], [3.075, 9.063, 12.877], [3.954, 6.67, 9.05], [9.703, 3.543, 12.247], [8.002, 1.429, 13.645], [7.539, 0.433, 5.578], [5.524, 9.154, 5.55], [1.47, 7.101, 12.007], [8.316, 4.594, 7.99], [6.714, 8.956, 10.926], [4.426, 3.384, 8.873], [3.036, 3.419, 12.558], [7.243, 4.531, 9.178], [1.978, 2.471, 10.524], [0.412, 2.685, 6.89], [1.203, 8.597, 7.536], [1.874, 0.763, 8.514], [1.94, 2.366, 6.474], [7.309, 5.997, 9.867], [8.077, 6.357, 11.251], [10.326, 4.081, 6.325], [7.068, 9.426, 6.02], [8.041, 10.284, 8.62], [0.317, 2.795, 8.519], [5.885, 8.176, 9.802], [10.437, 0.422, 12.137], [9.375, 7.399, 7.57], [2.1, 6.208, 7.119], [9.219, 7.242, 5.953], [4.06, 9.236, 6.28], [2.875, 1.327, 7.324], [9.594, 0.424, 17.317], [3.12, 4.274, 8.544], [8.546, 5.795, 5.628], [8.142, 3.7, 11.905], [5.598, 9.558, 11.966], [1.636, 7.568, 6.346], [7.714, 7.896, 11.619], [5.764, 4.244, 8.52], [7.713, 3.482, 10.332], [3.354, 2.371, 11.339], [8.265, 1.59, 6.456], [4.392, 8.206, 9.251], [0.572, 6.825, 10.67], [4.541, 2.968, 10.433], [7.578, 10.105, 10.155], [0.289, 7.352, 5.42], [3.415, 0.221, 6.281], [9.68, 6.157, 11.091], [3.547, 9.098, 10.33], [9.588, 9.929, 8.284], [7.645, 5.211, 12.308], [3.72, 0.875, 11.802], [8.886, 0.446, 12.696], [7.849, 1.303, 8.034], [10.303, 8.498, 8.334], [2.657, 5.803, 8.594], [1.468, 5.908, 9.692], [7.112, 9.356, 7.652], [8.732, 4.411, 6.447], [4.313, 8.902, 7.831], [8.168, 8.371, 5.419], [0.968, 1.686, 9.532], [0.433, 9.39, 12.321], [0.139, 8.157, 9.861], [4.19, 2.051, 7.97], [7.878, 3.098, 5.954], [4.427, 9.918, 17.671], [6.184, 0.644, 17.455], [1.082, 5.648, 19.226], [0.938, 8.221, 18.994], [0.915, 4.065, 22.983], [4.357, 2.966, 19.258], [4.416, 4.066, 22.984], [0.916, 9.315, 22.984], [9.668, 1.656, 20.974], [4.443, 0.53, 19.34], [0.677, 3.008, 18.569], [7.916, 9.314, 22.983], [7.84, 9.87, 17.524], [5.886, 7.752, 15.609], [6.014, 7.09, 18.902], [4.417, 9.314, 22.984], [2.69, 7.116, 18.906], [6.167, 9.631, 21.164], [6.164, 1.658, 20.974], [9.667, 9.631, 21.163], [8.33, 8.324, 18.656], [4.825, 4.13, 14.131], [1.045, 4.519, 17.299], [2.665, 8.164, 22.554], [4.413, 6.874, 22.921], [2.906, 8.414, 17.009], [9.667, 2.914, 22.556], [6.41, 6.237, 17.012], [4.417, 5.499, 21.454], [7.918, 4.065, 22.984], [7.919, 6.872, 22.924], [4.418, 1.624, 22.931], [9.789, 6.989, 18.814], [2.666, 4.383, 21.165], [4.274, 8.41, 19.124], [2.745, 0.57, 17.388], [9.667, 4.378, 21.161], [6.167, 2.914, 22.557], [9.667, 8.163, 22.555], [7.926, 0.495, 19.352], [0.916, 6.872, 22.928], [4.418, 0.252, 21.458], [2.66, 6.91, 20.97], [4.426, 5.895, 19.261], [0.917, 1.624, 22.93], [4.036, 6.996, 15.434], [7.663, 4.666, 17.471], [4.403, 3.366, 15.962], [2.668, 1.662, 20.976], [0.952, 1.279, 13.027], [9.634, 1.7, 18.915], [2.666, 2.916, 22.558], [0.896, 0.562, 19.341], [9.52, 7.608, 14.384], [2.676, 2.008, 18.844], [6.168, 4.382, 21.166], [6.167, 6.907, 20.972], [6.071, 2.088, 18.891], [7.781, 5.816, 19.297], [2.586, 4.067, 14.716], [8.04, 3.026, 18.672], [7.918, 0.249, 21.456], [0.916, 5.501, 21.454], [4.754, 1.56, 15.33], [7.159, 7.26, 14.218], [7.916, 1.622, 22.926], [0.918, 0.251, 21.457], [9.654, 5.479, 17.461], [7.919, 5.498, 21.454], [9.67, 6.907, 20.972], [6.166, 8.164, 22.554], [2.668, 9.635, 21.167], [5.592, 0.504, 15.066], [7.917, 8.822, 15.73], [5.908, 3.524, 17.258], [3.041, 7.205, 16.303], [8.242, 7.909, 14.737], [9.175, 2.059, 14.639], [0.818, 3.226, 13.512], [0.088, 7.947, 15.186], [1.306, 8.123, 14.525], [2.78, 3.376, 17.223], [0.998, 9.775, 17.514], [6.056, 8.615, 17.508], [5.145, 9.737, 15.429], [6.847, 0.66, 14.489], [3.547, 3.966, 13.745], [9.266, 3.215, 15.385], [10.578, 3.611, 15.656], [-0.002, 8.116, 16.519], [2.324, 6.188, 16.946], [8.192, 3.919, 15.731]]}, "notes_on_the_results": {"known_limit": "Where our DFT code holds a lanthanide's 4f shell in the core, it uses pslibrary's PAW files with an added f projector. That projector was set by agreement with VASP, so a repeat in VASP isn't wholly independent. "}, "run_times": ["melt and quench of 2 cells with the learned potential PET-MAD, 64 runs (164 atoms): 2,099 to 4,952 s each on 4 vCPUs (AMD EPYC, Intel Xeon).", "r²SCAN relaxation in our DFT code, 128 runs (164 atoms): 104 to 811 s each on 16 vCPUs (AMD EPYC, Intel Xeon).", "HSE06 single point in our DFT code, 4 runs (164 atoms): 453 to 1,046 s each on 16 vCPUs (AMD EPYC, Intel Xeon)."]}